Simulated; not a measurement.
{"formula": "LuCo5P3", "space_group": "Pnma", "property": "Bader charges", "method": {"name": "r²SCAN, with Bader's analysis of the density", "program": "our DFT code", "known_error": "In our tests on over 100 crystals, our DFT code's and VASP's mean charges of an element differed by 0.01 e in the median, and by about 0.3 e at most, in perchlorates, where our DFT code's match a calculation with all the electrons."}, "notes": ["Sites are numbered by element in the order of the structure's list, and are given only where an element's atoms differ by 0.05 e or more.", "A Bader charge is not an oxidation state: in a salt it's usually smaller, and in an alloy it also counts how the atoms share the space.", "Our own script averages the atoms' charges, and gives any maximum of the density on a bond between two like atoms of a non-metal or metalloid to those atoms.", "Electrons between the atoms, as in an electride, count as an atom's unless the density has a maximum there.", "The remaining notes are on the crystal's structure and ground state.", "r²SCAN can give a metal moments that are too large, or that the real one lacks, and can choose the wrong order."], "caution": "The crystal's structure or ground state is in some doubt; see the notes after the results.", "values": {"mean_charges_e": {"Lu": 1.7, "Co": 0.09, "P": -0.71}, "charges_of_unlike_sites_e": {"Co1": 0.05, "Co2": 0.0, "Co3": 0.02, "Co4": -0.01, "Co5": 0.39, "P1": -0.64, "P2": -0.74, "P3": -0.76}, "mean_basin_volumes_Å3": {"Lu": 12.5, "Co": 10.4, "P": 13.9}}, "structure": {"cell": {"a": 11.594, "b": 3.612, "c": 10.123}, "sites": [["Lu", "4c", 0.2021, 0.25, 0.0811], ["Co", "4c", 0.1757, 0.25, 0.7781], ["Co", "4c", 0.1987, 0.25, 0.3823], ["Co", "4c", 0.4326, 0.25, 0.9658], ["Co", "4c", 0.4867, 0.25, 0.5936], ["Co", "4c", 0.4906, 0.25, 0.2129], ["P", "4c", 0.1146, 0.25, 0.5799], ["P", "4c", 0.3671, 0.25, 0.768], ["P", "4c", 0.3913, 0.25, 0.3994]], "relaxed_in": "r²SCAN", "starting_structure": "a calculated one from the Materials Project"}, "ground_state": {"method": "r²SCAN", "program": "our DFT code", "energy_above_hull_meV_per_atom": 0, "magnetic_order": "ferrimagnetic", "kind_of_order_is_decided_in_this_method": false}, "notes_on_the_results": {"notes": ["The remaining notes are on the crystal's structure and ground state.", "The magnetic order is undecided, since the lowest states are too close to rank with confidence.", "In its magnetic order, a distortion shifts atoms by up to 0.03 Å, which is averaged out in the structure that is given."]}, "run_times": {"this_property": ["Our DFT code, r²SCAN single point with Bader charges (36 atoms, 240 k-points, spin-polarised): 40 min on 16 vCPUs (Intel Xeon)."]}}